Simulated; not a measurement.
{"formula": "ZrMnAu4", "space_group": "P4/mmm", "property": "magnetocrystalline anisotropy and orbital moments", "method": {"name": "r²SCAN with spin–orbit coupling, in the projected form, by second variation, summed by tetrahedra", "program": "dft", "known_error": "On 20 ferromagnetic metals in our tests, given their measured structures and orders, it had the measured easy direction for 16 and the anisotropy constant within a factor of two for 10, but another order can reverse its sign. r²SCAN has no unique form for spins that can tilt. On 60 random magnets with small cells, in the DFT code but with smearing, older PAW data and coarser k-meshes, the spin–orbit part in its multicollinear form, which we trust less, differed from the projected form's by a median of 21%, and had the other sign for 6. In the projected form, second variation came within 10% of self-consistent runs for 56 of the 58 of those that had both."}, "notes": ["The anisotropy field is 2K/M, the magnetic hardness is √(K/μ₀M²), and the bound on the energy product is for a coercivity as large as that field.", "With so heavy an element, second variation can be a third off a self-consistent result.", "The anisotropy is for 0 K, and includes the dipolar energy. We haven't tested the orbital moments against measurements.", "An element's sites are numbered as they come in the structure.", "The remaining notes are on the crystal's structure and ground state.", "r²SCAN can give a metal moments that are too large, or that the real one lacks, and can choose the wrong order."], "values": {"anisotropy_constant_MJ_per_m3": 1.97, "anisotropy_energy_meV_per_magnetic_atom": 1.3, "easy_axis": "c", "direction_is_clear_of_the_k_point_error": true, "anisotropy_field_T": 12, "magnetic_hardness_parameter": 3.81, "bound_on_the_energy_product_kJ_per_m3": 34, "spin_magnetisation_T": 0.41, "orbital_moments_μB": {"spins along c": {"Zr": 0.035, "Mn": 0.006, "Au1": 0.015, "Au2": 0.003}, "spins along a": {"Zr": -0.014, "Mn": 0.008, "Au1": 0.02, "Au2": -0.003}}}, "structure": {"cell": {"a": 3.493, "c": 8.799}, "sites": [["Zr", "1a", 0, 0, 0], ["Mn", "1d", 0.5, 0.5, 0.5], ["Au", "2g", 0, 0, 0.3418], ["Au", "2h", 0.5, 0.5, 0.1734]], "relaxed_in": "r²SCAN", "starting_structure": "a calculated one from the Open Quantum Materials Database"}, "ground_state": {"method": "r²SCAN", "program": "dft", "energy_above_hull_meV_per_atom": 31, "magnetic_order": "ferromagnetic"}, "notes_on_the_results": {"notes": ["Spin–orbit coupling is added to the collinear state by second variation. In r²SCAN the spin moments within atomic spheres are Zr −0.25, Mn 4.24, Au1 0.03 μB.", "The easy axis is c. Spins at right angles to it, along a, cost 1.32 meV per magnetic atom more, so K = 1.97 MJ/m³, to within about 0.06 from the k-points and how they are summed.", "In meV per magnetic atom, the energy along a less that along c is made of +1.39 from spin–orbit coupling in second variation with smearing, +0.03 from removing the smearing and −0.11 from the dipolar fields between the atoms (without a sample's shape). Half the change in each element's spin–orbit energy is Zr −0.27, Mn +0.28, Au +1.42. That splits what two elements cause together equally between them, and would add up to the first part if second order were exact.", "Orbital moments are means over a site's atoms, projected on orthogonalised (Löwdin) atomic orbitals, in second variation, and positive where parallel to the atom's spin.", "The dipolar part is summed over the spin density of the run without spin–orbit coupling. It leaves out each atom's field on itself, taking an atom to be all the points that lie nearest to it.", "In its projected form, r²SCAN sees the spin density only along the direction that is being tested, so a tilt of the spins away from that direction has no exchange field.", "The finest k-mesh has 11,664 points. The directions' energies are summed on it by tetrahedra, which have no smearing but converge more slowly with the k-mesh. The density, the spin and orbital moments and the elements' shares have a Gaussian smearing of 0.1 eV. The PAW data and the cutoff, of 528 eV, are the defaults of the DFT code."]}, "run_times": {"this_property": ["r²SCAN single point (6 atoms, 432 k-points, spin-polarised): 30 s on 4 vCPUs (Intel Xeon).", "NumPy and SciPy, dipolar sum over the spin density: 5 s on 4 vCPUs (Intel Xeon).", "r²SCAN single point with force-theorem magnetic anisotropy, continued from the converged state, 2 runs (6 atoms, 432 k-points, spin-polarised): 4.6 min (3,456-point k-mesh for the non-self-consistent bands) and 9.1 min (11,664-point k-mesh for the non-self-consistent bands) on 4 vCPUs (Intel Xeon).", "Together these used 57 vCPU-minutes."]}}